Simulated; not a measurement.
{"formula": "LiCaOCl", "space_group": "P6_3mc", "property": "band gap", "method": {"name": "HSE06, without phonons or spin–orbit coupling, but for the values that name the coupling", "program": "dft", "known_error": "In our tests on crystals other than halides to which it gave 4 to 6 eV, HSE06 missed 14 measured band gaps by 0.4 eV on average, nearly always too narrow, and 28 edges of absorption by as much, either way."}, "structure": {"cell": {"a": 3.693, "c": 11.598}, "sites": [["Li", "2a", 0, 0, 0], ["Ca", "2b", "1/3", "2/3", 0.2119], ["O", "2a", 0, 0, 0.1544], ["Cl", "2b", "1/3", "2/3", 0.8998]], "relaxed_in": "r²SCAN", "starting_structure": "a calculated one from the Open Quantum Materials Database"}, "values": {"band_gap_eV": 5.73, "gap_type": "indirect", "valence_top_at": "M", "conduction_bottom_at": "Γ", "least_direct_gap_eV": 6.02, "least_direct_gap_at": "Γ", "band_gap_with_spin_orbit_eV": 5.73}, "ground_state": {"method": "r²SCAN", "program": "dft", "energy_above_hull_meV_per_atom": 65, "band_gap_eV": 4.87, "magnetic_order": "none"}, "notes_on_the_results": {"notes": ["Spin–orbit coupling doesn't change the gap in r²SCAN on this structure, and so is taken not to change HSE06's."]}, "run_times": {"this_property": ["HSE06 single point with band energies (8 atoms, 50 k-points, bands at 4 k-points): 12 s on 16 vCPUs (Intel Xeon).", "r²SCAN+SOC single point with band energies (8 atoms, 72 k-points, with a search for the band edges over many further k-points): 14 s on 16 vCPUs (Intel Xeon).", "Together these used 6.9 vCPU-minutes.", "Of these, the runs added for a study of the band edges with spin–orbit coupling (methods run: r²SCAN+SOC) used 3.7 vCPU-minutes.", "A calculation may also rest on runs that weren't added for it."]}}